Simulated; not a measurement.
{"formula": "Bi2Ge3O9", "space_group": "P6_3/m", "property": "relaxed structure and ground state", "method": {"name": "r²SCAN+rVV10", "program": "dft", "spin_orbit_shift_from": {"band gap": "r²SCAN+rVV10+SOC", "formation energy": "r²SCAN+rVV10+SOC"}, "in_general": "The crystal is relaxed with density functional theory in a plane-wave PAW code, using r²SCAN+rVV10, with spin. That is r²SCAN, a meta-GGA functional, with the nonlocal rVV10 term for dispersion forces. DFT starts from a learned potential's guess (PET-MAD or PET-OMat) where that lies near the starting structure, and from the starting structure too where the guess goes far. A few collinear magnetic orders are tried wherever a moment survives, and the relaxation keeps the starting symmetry unless such an order lowers it. All this is at 0 K, for perfectly ordered crystals, without zero-point energy, spin–orbit coupling or a Hubbard U."}, "structure": {"cell": {"a": 6.953, "c": 9.804}, "sites": [["Bi", "4f", "1/3", "2/3", 0.0319], ["Ge", "6h", 0.2936, 0.0769, 0.25], ["O", "6h", 0.0682, 0.799, 0.25], ["O", "12i", 0.0786, 0.6498, 0.6014]], "relaxed_in": "r²SCAN+rVV10", "starting_structure": "a measured one from the Crystallography Open Database", "before_relaxation": {"space_group": "P6_3/m", "cell": {"a": 7.006, "c": 9.786}, "sites": [["Bi", "4f", "1/3", "2/3", 0.0264], ["Ge", "6h", 0.2917, 0.0778, 0.25], ["O", "6h", 0.07, 0.803, 0.25], ["O", "12i", 0.082, 0.651, 0.605]]}}, "values": {"volume_Å3_per_atom": 14.66, "density_g_per_cm3": 6.31, "formation_energy_eV_per_atom": -1.696, "cohesive_energy_eV_per_atom": 4.76, "band_gap_eV": 3.64, "least_direct_gap_eV": 3.64, "formation_energy_with_spin_orbit_eV_per_atom": -1.626, "band_gap_with_spin_orbit_eV": 3.5, "magnetic_order": "none"}, "measured": ["Measured at an unlisted temperature: a = 7.006 Å and c = 9.786 Å (Zeitschrift für Kristallographie, 1979; COD 9008278). The relaxed volume is 1.3% smaller. In the measured cell, the relaxed fractional coordinates put every atom within 0.06 Å of its measured place."], "notes_on_the_results": {"notes": ["Relaxed Bi₂Ge₃O₉: space group P6_3/m, 28 atoms in the primitive cell, 14.66 Å³ per atom, 6.31 g/cm³", "Neighbours: Bi has 6 O (3 at 2.16 and 3 at 2.68 Å) [BiO₃ trigonal pyramid]. Ge has 4 O (2 at 1.73, 1 at 1.75 and 1 at 1.78 Å) [GeO₄ tetrahedron, angles 101 to 115°]. O1 has 2 Ge at 1.75 and 1.78 Å (128° apart). O2 has 1 Ge at 1.73 Å and 2 Bi at 2.16 and 2.68 Å. The shortest Ge–Ge distance is 3.18 Å and Bi–Ge 3.59 Å.", "The strongest bonds, judged by their lengths, form a three-dimensional network, which would be layers without the Bi–O bonds of 2.68 Å or more.", "Formation energy: −1.696 eV per atom, from rhombohedral Bi (space group R-3m), Ge (space group Fd-3m) and O₂ molecules.", "Magnetism: no moments survive from a start with parallel spins.", "Band gap (r²SCAN+rVV10): 3.64 eV, direct, at Γ.", "Band gap in r²SCAN+rVV10, with spin–orbit coupling: 3.50 eV, against 3.64 eV without it. With it the gap is direct, or nearly so.", "In r²SCAN+rVV10 the coupling raises the formation energy by 0.070 eV per atom, to −1.626."]}, "run_times": {"this_calculation": ["r²SCAN+rVV10 single point (28 atoms, 48 k-points, spin-polarised): 6 s on 16 vCPUs (AMD EPYC).", "r²SCAN+rVV10 single point (28 atoms, 18 k-points): 9 s on 4 vCPUs (AMD EPYC).", "r²SCAN+rVV10 relaxation, 2 runs (28 atoms): 10 s (108 k-points, 2 steps) and 13 s (48 k-points, 9 steps) on 16 vCPUs.", "r²SCAN+rVV10 single point with band energies (28 atoms, 48 k-points, bands at 38 k-points): 15 s on 16 vCPUs (AMD EPYC).", "r²SCAN+rVV10 single point with band energies (28 atoms, 48 k-points, bands at 3 k-points): 17 s on 4 vCPUs (Intel Xeon).", "r²SCAN+rVV10+SOC single point with band energies, 2 runs (28 atoms, 18 k-points): 20 s (bands at 8 k-points) and 21 s (with a search for the band edges over many further k-points) on 16 vCPUs (Intel Xeon).", "Together these used 24 vCPU-minutes."]}}